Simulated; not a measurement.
{"formula": "Na3N", "space_group": "Pnma", "property": "Bader charges", "method": {"name": "r²SCAN, with Bader's analysis of the density", "program": "our DFT code", "known_error": "In our tests on over 100 crystals, our DFT code's and VASP's mean charges of an element differed by 0.01 e in the median, and by about 0.3 e at most, in perchlorates, where our DFT code's match a calculation with all the electrons."}, "notes": ["A Bader charge is not an oxidation state: in a salt it's usually smaller, and in an alloy it also counts how the atoms share the space.", "Our own script averages the atoms' charges, and gives any maximum of the density on a bond between two like atoms of a non-metal or metalloid to those atoms.", "Electrons between the atoms, as in an electride, count as an atom's unless the density has a maximum there.", "The remaining notes are on the crystal's structure and ground state.", "A real form can lie above another if it is made at high pressure or temperature. DFT can also misrank two forms, as r²SCAN puts rutile above anatase, and hcp Co above bcc."], "caution": "The crystal's structure or ground state is in some doubt; see the notes after the results.", "structure": {"cell": {"a": 6.759, "b": 7.679, "c": 5.481}, "sites": [["Na", "4c", 0.0505, 0.25, 0.1589], ["Na", "8d", 0.149, 0.0732, 0.6664], ["N", "4c", 0.3605, 0.25, 0.9668]], "relaxed_in": "r²SCAN", "starting_structure": "a calculated one from the Materials Project"}, "values": {"mean_charges_e": {"Na": 0.72, "N": -2.17}, "mean_basin_volumes_Å3": {"Na": 11.8, "N": 35.7}}, "ground_state": {"method": "r²SCAN", "program": "our DFT code", "energy_above_hull_meV_per_atom": 276, "magnetic_order": "none"}, "notes_on_the_results": {"notes": ["The remaining notes are on the crystal's structure and ground state.", "The crystal's relaxation moved far from the starting structure.", "Another structure of this formula, a measured one (COD 4308277) in space group Pm-3m, lies 28 meV per atom below the crystal.", "The ground state's bands, in r²SCAN, touch or overlap only slightly, and that functional can close a real gap."]}, "run_times": {"this_property": ["Our DFT code, r²SCAN single point with Bader charges (16 atoms, 336 k-points): 13 s on 16 vCPUs (Intel Xeon)."]}}